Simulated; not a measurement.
{"formula": "HgC4N2H4Br2", "space_group": "C2/m", "property": "Seebeck coefficient against doping and temperature", "of": {"carriers": "holes"}, "method": {"name": "Boltzmann equation at a constant relaxation time, on HSE06's bands with spin–orbit coupling, as our own script fitted them to its levels and r²SCAN's", "program": "The DFT code and BoltzTraP2 26.3.1", "known_error": "In our only tests with gaps over 1 eV in r²SCAN, on three oxides and TiCoSb, whose gaps reach 2.2 eV, it fell short of all 14 measured coefficients, typically by a third."}, "notes": ["BoltzTraP2 interpolated the bands from 359 k-points that symmetry leaves distinct, and misses further points near the edges by about 1 meV.", "Each mass is that of one parabolic band with as many holes and the same conductivity or Seebeck coefficient.", "While one sign of carrier conducts, the coefficient depends on how the relaxation time changes with energy, and not on its length. The second set of values has scattering in proportion to the density of states, which in doped crystals missed measurements by more, nearly always falling short, and sometimes had the wrong sign.", "The highest power factor is sought among the dopings of 10¹⁷ to 10²¹ per cm³ that give the coefficient the carriers' own sign, and leave the Fermi level within 0.5 eV of the gap.", "Doping only moves the Fermi level in the static crystal's bands, which is crude at 10²¹ per cm³. Phonon drag and polarons are left out, and whether the crystal can be so doped or so heated isn't calculated.", "The remaining notes are on the crystal's structure and ground state.", "The gap in r²SCAN+rVV10 is typically 20 to 30% too narrow, by our tests."], "caution": "Some of these results are doubtful; see the notes after them.", "structure": {"cell": {"a": 12.265, "b": 7.67, "c": 3.905, "beta": 94.79}, "sites": [["Hg", "2a", 0, 0, 0], ["C", "8j", 0.0881, 0.4094, 0.9233], ["N", "4g", 0, 0.3207, 0], ["H", "8j", 0.159, 0.3357, 0.859], ["Br", "4i", 0.1637, 0, 0.5308]], "relaxed_in": "r²SCAN+rVV10", "starting_structure": "a measured one from the Crystallography Open Database"}, "values": {"net_doping_per_cm3": [1e+18, 1e+19, 1e+20, 1e+21], "seebeck_coefficient_microvolt_per_K": {"300 K": [657, 459, 263, 69], "600 K": [710, 511, 312, 110], "900 K": [736, 538, 339, 137]}, "seebeck_coefficient_with_scattering_by_density_of_states_microvolt_per_K": {"300 K": [635, 438, 253, 87], "600 K": [711, 513, 315, 106], "900 K": [729, 530, 331, 120]}, "seebeck_coefficient_by_axis_microvolt_per_K": {"best conducting": {"300 K": [662, 464, 267, 69], "600 K": [709, 511, 311, 105], "900 K": [731, 533, 334, 129]}, "second": {"300 K": [594, 396, 197, 118], "600 K": [768, 571, 380, 236], "900 K": [840, 642, 445, 246]}, "third": {"300 K": [602, 404, 210, 22], "600 K": [663, 465, 268, 112], "900 K": [738, 540, 346, 190]}}, "conductivity_over_relaxation_time_1e18_per_ohm_m_s": {"300 K": [0.023, 0.23, 2.3, 21], "600 K": [0.022, 0.22, 2.1, 20], "900 K": [0.02, 0.2, 2.0, 18]}, "conductivity_over_relaxation_time_by_axis_1e18_per_ohm_m_s": {"best conducting": {"300 K": [0.064, 0.64, 6.4, 62], "600 K": [0.061, 0.61, 6.1, 57], "900 K": [0.056, 0.56, 5.6, 51]}, "second": {"300 K": [0.0028, 0.028, 0.25, 1.0], "600 K": [0.0019, 0.019, 0.18, 2.3], "900 K": [0.0026, 0.026, 0.27, 3.4]}, "third": {"300 K": [0.0021, 0.021, 0.19, 0.94], "600 K": [0.0016, 0.016, 0.15, 1.0], "900 K": [0.0013, 0.013, 0.13, 1.1]}}, "fermi_level_below_the_valence_band_top_eV": {"300 K": [-0.13, -0.07, -0.01, 0.1], "600 K": [-0.32, -0.2, -0.07, 0.09], "900 K": [-0.51, -0.33, -0.15, 0.07]}, "conductivity_mass_in_electron_masses": {"300 K": [1.2, 1.2, 1.2, 1.3], "600 K": [1.3, 1.3, 1.3, 1.4], "900 K": [1.4, 1.4, 1.4, 1.5]}, "seebeck_mass_in_electron_masses": {"300 K": [3.6, 3.6, 3.5, 2.4], "600 K": [2.7, 2.7, 2.6, 2.0], "900 K": [2.2, 2.2, 2.1, 1.8]}, "highest_power_factor_over_relaxation_time_1e10_W_per_m_K2_s": {"300 K": 20, "600 K": 31, "900 K": 38}, "doping_at_that_power_factor_per_cm3": {"300 K": 3e+20, "600 K": 4e+20, "900 K": 6e+20}, "seebeck_coefficient_at_that_power_factor_microvolt_per_K": {"300 K": 170, "600 K": 182, "900 K": 185}, "gap_of_these_bands_eV": 3.02}, "ground_state": {"method": "r²SCAN+rVV10", "program": "dft", "energy_above_hull_meV_per_atom": 249, "magnetic_order": "none"}, "notes_on_the_results": {"notes": ["The bands are r²SCAN's, corrected by a fit to HSE06's own levels at 57 k-points. Near the edges the fit misses a point that is left out of it by about 4 meV, on average.", "The bands have a gap of 3.02 eV, against a gap of 2.15 eV in r²SCAN with spin–orbit coupling.", "Within 0.3 eV of their top, the valence bands have maxima at Γ (one valley), at the zone-boundary point k = (1, 0, 0) (one valley) and at the zone-boundary point k = (0, 0, 0.5) (one valley, 0.14 eV lower). Here k is in the reciprocal axes of the conventional cell. Valleys with a barrier of under 15 meV between them count as one.", "The values without an axis are for grains of all orientations side by side. In so low a symmetry the axes are the conductivity's principal ones, which are found anew at each doping and temperature. It can conduct under 5% as well along the second and along the third as it does at best, so the coefficient there is of little use.", "The remaining notes are on the crystal's structure and ground state.", "Learned potentials relaxed some other structures of this formula and put them higher, and DFT didn't calculate them, so one may still be lower."]}, "run_times": {"this_property": ["r²SCAN single point, 2 runs (13 atoms): 6 s (48 k-points) and 9 s (210 k-points) on 4 vCPUs (AMD EPYC).", "r²SCAN single point with band energies (13 atoms, 48 k-points, bands at 117 k-points): 7 s on 16 vCPUs (AMD EPYC).", "r²SCAN single point with band energies, 2 runs (13 atoms, 48 k-points): 7 s (bands at 51 k-points) and 7 s (bands at 15 k-points) on 4 vCPUs (AMD EPYC).", "r²SCAN+SOC single point with band energies, 5 runs (13 atoms, 48 k-points): from 8 s (bands at 14 k-points) to 15 s (bands at 164 k-points) on 16 vCPUs (AMD EPYC), summing to 60 s.", "Gaussian-process model of a hybrid's correction to the bands, 3 runs: 1 s each on 4 vCPUs (AMD EPYC), summing to 3 s.", "HSE06+SOC single point with band energies, 2 runs (13 atoms, 36 k-points, light settings): 46 s (bands at 19 k-points) and 2.2 min (bands at 24 k-points) on 16 vCPUs.", "BoltzTraP2, band interpolation and Boltzmann transport (13 atoms, 7 bands, 359 irreducible k-points): 5 s on 4 vCPUs (AMD EPYC).", "BoltzTraP2, band interpolation and search for valleys (13 atoms, 7 bands, 359 irreducible k-points): 3 s on 4 vCPUs (AMD EPYC).", "Together these used 69 vCPU-minutes."]}}